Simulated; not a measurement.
{"formula": "Mg2CoTa2O8", "space_group": "C2/c", "property": "magnetic ground state among collinear orders", "method": {"name": "r²SCAN+U (U = 2.3 eV on Co)", "program": "dft", "known_error": "On oxides and halides with a U in our tests, it told rightly whether a magnet has a net moment or is an antiferromagnet in 158 of 184, missed measured ordered moments by 0.3 μB on average, and gave an order to 10 of 11 that really have none. Its competing phases and elements may have used any of our builds. Put on one zero, their energies agreed within 0.13 meV per atom in nine of ten, but about one magnetic run in fifty ended in another state."}, "notes": ["The moments are spins alone, and a site's is that within a sphere whose radius is about 0.4 of its atom's shortest bond.", "A label such as O1 counts that element's sites, in the structure's order.", "The values with spin–orbit coupling rest on a further run, with no atom moved and the spins started along c. All the others leave it out.", "In our tests on oxides, the gap in r²SCAN with a U missed measured ones by 0.5 eV on average, and was about as often too wide as too narrow."], "caution": "Some of these results are doubtful; see the notes after them.", "structure": {"cell": {"a": 18.88, "b": 5.942, "c": 5.146, "beta": 89.99}, "sites": [["Mg", "8f", 0.228, 0.1421, 0.2459], ["Co", "4e", 0, 0.1453, 0.25], ["Ta", "8f", 0.1154, 0.3344, 0.7444], ["O", "8f", 0.0585, 0.1251, 0.5884], ["O", "8f", 0.0705, 0.3895, 0.0805], ["O", "8f", 0.1864, 0.3968, 0.4558], ["O", "8f", 0.1909, 0.1456, 0.8823]], "relaxed_in": "r²SCAN+U (U = 2.3 eV on Co)", "starting_structure": "a calculated one from the Materials Project"}, "values": {"magnetic_order": "ferromagnetic", "kind_of_order_is_decided_in_this_method": false, "net_moment_μB_per_formula_unit": 3.0, "magnetisation_T": 0.24, "site_moments_μB": {"Co": 2.62, "O1": 0.05}, "with_spin_orbit": {"sizes_of_spin_moments_μB": {"Co": 2.62}, "net_spin_moment_μB_per_formula_unit": 3.0}, "without_it_on_the_same_k_points": {"sizes_of_spin_moments_μB": {"Co": 2.62}, "net_spin_moment_μB_per_formula_unit": 3.0}, "list_of_orders": [{"order": "spins opposed in none of the Co–Co pairs at 3.10 Å, all at 4.94 Å, all at 5.94 Å and half at 9.86 Å", "energy_meV_per_magnetic_atom": -0.1}, {"order": "spins opposed in none of the Co–Co pairs at 3.10 Å, none at 4.94 Å, none at 5.94 Å and all at 9.86 Å", "energy_meV_per_magnetic_atom": 0.0}, {"order": "parallel spins", "energy_meV_per_magnetic_atom": 0}, {"order": "spins opposed in half of the Co–Co pairs at 3.10 Å, half at 4.94 Å, none at 5.94 Å and half at 9.86 Å", "energy_meV_per_magnetic_atom": 1.8}, {"order": "spins opposed in all of the Co–Co pairs at 3.10 Å, all at 4.94 Å, none at 5.94 Å and all at 9.86 Å", "energy_meV_per_magnetic_atom": 4.2}]}, "ground_state": {"method": "r²SCAN+U", "program": "dft", "energy_above_hull_meV_per_atom": 17}, "notes_on_the_results": {"notes": ["By their coarse meshes of k-points, the list's energies can be several meV off.", "The magnetic order is undecided, since the lowest states are too close to rank with confidence. One of them has opposed spins and no net moment, and the values are for another.", "No state is clearly lower than this one, of those found from 11 collinear starts. The list's distances and energies, per Co, are from rougher runs with fewer k-points, on the structure relaxed from parallel spins. With the full k-points, and relaxed only where that promised a gain, the best other state lies 0.1 meV per Co lower. That is so slight that parallel spins are shown by convention. The gap depends on the order: in r²SCAN+U and on the same k-points, another state, with opposed spins and no net moment, has a gap that is 0.10 eV wider. In the rougher runs, an opposed order at +1.8 meV per Co has a gap in r²SCAN+U that is 0.16 eV wider than parallel spins'. The list leaves out further states, from +1.8 up.", "The electrons with a U may settle in several states, and this is the lowest that a search found in this cell."]}}